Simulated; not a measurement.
{"formula": "TlAg2OsCl8", "space_group": "P-1", "property": "refractive index and optical absorption", "method": {"name": "r²SCAN+rVV10 by independent particles, moved to HSE06's gap, without excitons, local fields, phonons or spin–orbit coupling", "program": "dft", "known_error": "Our tests don't cover a spectrum that fails its checks."}, "notes": ["The remaining notes are on the crystal's structure and ground state.", "Without a U, the gap in r²SCAN+rVV10 of a compound with moments on an open d shell can be several times too narrow.", "The magnetic orders were compared without spin–orbit coupling, which is strong on Os, and can change which is lowest.", "r²SCAN+rVV10 can choose the wrong magnetic order, or give one to a crystal that really has none."], "caution": "Some of these results are doubtful; see the notes after them.", "values": {"refractive_index_at_589_nm": null, "onset_of_direct_absorption_at_1_per_μm_eV": null}, "structure": {"cell": {"a": 6.338, "b": 6.204, "c": 8.432, "alpha": 118.2, "beta": 90.23, "gamma": 95.45}, "sites": [["Tl", "1a", 0, 0, 0], ["Ag", "2i", 0.4764, 0.7482, 0.2188], ["Os", "1b", 0, 0, 0.5], ["Cl", "2i", -0.0085, 0.6717, 0.2107], ["Cl", "2i", 0.1688, 0.7793, 0.6082], ["Cl", "2i", 0.3246, 0.1596, 0.4524], ["Cl", "2i", 0.4708, 0.2906, 0.0929]], "relaxed_in": "r²SCAN+rVV10", "starting_structure": "a calculated one from the Alexandria database"}, "ground_state": {"method": "r²SCAN+rVV10", "program": "dft", "energy_above_hull_meV_per_atom": 49, "magnetic_order": "antiferromagnetic"}, "notes_on_the_results": {"notes": ["The unshifted direct gap is under 0.15 eV. The dipoles grow as one over that gap, and a shift doesn't shrink them, so the absorption near the edge can be far too high. So none of the figures in these notes is given as a value.", "Optical spectrum by independent particles, in the DFT code with r²SCAN+rVV10, without excitons, local fields, phonons or spin–orbit coupling. Every transition is moved up by 0.36 eV, which makes the least direct gap 0.43 eV, as in HSE06. That is also its band gap.", "The transition across r²SCAN+rVV10's least direct gap is weak: its Kane energy 2|p|²/m is 0.05 eV, as a mean over polarisations. No transition at that point up to 3.0 eV higher has a mean Kane energy of 1 eV.", "Averaged over polarisations, absorption reaches 1 per μm (10⁴ cm⁻¹) at 0.43 eV, which is at the band gap of 0.43 eV, and 10 per μm at 0.62 eV. At 589 nm (2.10 eV) it is 13 per μm.", "Some polarisation reaches 1 per μm at 0.43 eV, and at 0.54 eV all of them do, a spread of 0.12 eV. The first polarisation lies at 42° from a and the last at 28° from b, 77° apart.", "Up to 7 eV, the mean ε₂, smoothed by 0.1 eV, has peaks of 14 at 0.7 eV, 5.2 at 1.6 eV and 2.0 at 3.0 eV.", "With the ions held, the mean permittivity is 13.20 in the static limit, for a long-wave index of 3.63 and a birefringence of 1.328. At 589 nm the mean refractive index is 1.68 (1.44 at 28° from c, 1.67 at 14° from a and 1.98 along b), with a birefringence of 0.536. That photon's energy lies above the direct gap, so the index there is the real part of a complex one, and can change fast with the wavelength. The mean index rises by 0.1993 from 656 to 486 nm, for an Abbe number of 3.4, which doesn't count, since the crystal absorbs at or near those wavelengths.", "Sunlight (AM1.5G) offers 66.8 mA/cm² above the band gap of 0.43 eV, of which a film 500 nm thick on a mirror, with no reflection at its front, absorbs 66.8. With only the radiative loss of a perfect absorber with that gap, the film's efficiency would be 11.0%.", "The shift exceeds the gap that it corrects, so the strength of the absorption near the edge is uncertain. In a magnet one shift for all transitions is crude, and those within an ion's own shell, which colour many such crystals, are missing. With Tl, spin–orbit coupling could lower the edge by anything from almost nothing to about 1.2 eV, and no value from this spectrum is corrected for that. If p, d or f levels of Tl and Os form a band edge, spin–orbit coupling mixes them, which can brighten a weak or forbidden transition, though not one that parity forbids, and can shrink the spread between polarisations.", "The remaining notes are on the crystal's structure and ground state.", "The crystal's relaxation moved far from the starting structure."]}, "run_times": {"this_property": ["HSE06 single point with band energies, 3 runs (24 atoms, 18 k-points, spin-polarised): from 90 s (bands at 6 k-points) to 2.2 min (bands at 7 k-points) on 32 vCPUs (Intel Xeon), summing to 5.5 min.", "PBEsol+U single point, 6 runs (24 atoms, 6 k-points, spin-polarised): 18 to 32 s each on 4 vCPUs (Intel Xeon), summing to 2.5 min.", "PBEsol+U search for the lowest filling of the orbitals (24 atoms, 6 k-points, spin-polarised, light settings): 3.5 min on 4 vCPUs (Intel Xeon).", "r²SCAN+rVV10 single point with independent-particle optics (24 atoms, 168 k-points, 84-point k-mesh for the optics, 240 bands, k·p interpolation between the k-points, spin-polarised): 5.0 min on 16 vCPUs (Intel Xeon).", "r²SCAN+rVV10 single point with independent-particle optics (24 atoms, 168 k-points, 1 k-point for the optics, 40 empty bands, spin-polarised): 3.8 min on 16 vCPUs (Intel Xeon).", "Together these used 5.7 vCPU-hours."]}}